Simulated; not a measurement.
{"reaction": "[NbO(OH)₄(H₂O)]⁻ + C₂H₄O₂ ⇌ [NbO(C₂H₃O₂)(OH)₃(H₂O)]⁻ + H₂O", "what": "Exchange of hydroxide, oxide or water for C₂H₄O₂, to give Nb(V) with 1 × acetate, at a net charge of −1", "ligand": {"name": "acetate", "as_a_neutral_molecule": "C₂H₄O₂", "SMILES_without_its_movable_protons,_and_with_its_donors_numbered": "[O-:1]C(C)=[O:2]"}, "about": "An equilibrium in water at 25 °C and infinite dilution, of the sort that decides what wet etches, cleans and polishes dissolve and keep in solution. A complex here has one central atom, and is given in its lowest form found, with whatever number of bound waters that has. Ions and ligands are crossed to fill series, so many of these species would really precipitate, polymerise or react further, or form too slowly to be seen, and none of that is considered.", "series": ["Exchange of hydroxide, oxide or water for C₂H₄O₂, to give M(V) with 1 × acetate, at a net charge of −1", "Exchange of hydroxide, oxide or water for L, with a charge of 0, to give Nb(V) with 1 × L, at a net charge of −1", "Exchange of hydroxide, oxide or water for C₂H₄O₂, to give Nb(V) with n × acetate, at a net charge of −1", "Exchange of hydroxide, oxide or water for C₂H₄O₂, to give Nb(V) with 1 × acetate, at a net charge of q"], "method": {"solvent": "There are two models of the water, both inside a continuum. The fuller one gives each solute 12 explicit outer waters, beyond any that are bound to its centre. The other has no outer waters. The continuum has no hydrogen bonds, and hydrates small or highly charged ions too weakly, so without outer waters a reaction that neutralises charge is often too favourable by many powers of ten.", "structures": "The learned potential OrbMol-v2, with a cheap continuum and corrections from DFT, searched the number of bound waters, the donors, the protons' places, the shape and the conformation. The lowest forms were then relaxed in B3LYP-D4 by PySCF, in C-PCM water with SMD's radii, with def2-SVP on H to F, def2-TZVP on heavier atoms (less the main groups' f functions), and diffuse functions on N, chalcogens and halogens. They were ranked by their free energy in ωB97M-V, the main method, less 8 kJ/mol for each bound water, which is our estimate of its gain from outer waters. The lowest was given outer waters, as were any close second and any likely form with one or two more bound waters, which may last only among outer ones. The lowest of those was then taken, by that method and the potential's vibrations, or by DFT's own where those were in doubt. It's used in every method. The model with no outer waters uses the form from which that cluster was begun, which needn't be its own lowest. Except under its clusters, a species is described below as it is with no outer waters.", "outer_waters": "The learned potential searched about 250 arrangements of the outer waters on that form, and B3LYP-D4 relaxed the whole of the likeliest cluster in which the solute keeps its protons and ligands. Its vibrations are from one-sided differences of DFT's forces, less the potential's estimate of their anharmonic error. A solute X has the chemical potential of X(H₂O)₁₂, less that of (H₂O)₁₂ at a twelfth of the liquid's concentration. One minimum so stands for the liquid's many arrangements. Bound waters may come off as it relaxes, which leaves more than 12 outer ones, and those further ones are subtracted at water's own chemical potential. The solute's conformation isn't searched again among the waters, so it may keep an inner hydrogen bond that they would really open. A free ligand, or an ion with only water's ligands, usually has the mean of two or three independent searches. Any CCSD(T) value with outer waters is ωB97M-V's, plus what CCSD(T) changes in the reaction without them, in which each proton is for this counted as H₃O⁺ less H₂O. There is none if a species has another form among the waters.", "free_energies": "All methods share the terms for nuclear motion: a rigid rotor with B3LYP-D4's unscaled harmonic vibrations, from differences of its forces, with Grimme's free-rotor entropy for modes under about 100 cm⁻¹. Small imaginary wavenumbers, which waters' nearly free turns often give, count as real. The terms include the spin's multiplicity and the symmetry number, which for a complex and its clusters is that of its donors on the nearest ideal polyhedron, halved if it's chiral and its ligand isn't. A linear complex has the whole molecule's, if that is larger. Other forms, conformers and orbital degeneracy aren't counted. Solutes are at 1 mol/L, and water is the pure liquid.", "stand_ins": "So it searched again, with a closed-shell element standing in for the centre, for the forms and outer waters of [NbO(OH)₄(H₂O)]⁻, and for the forms and outer waters of [NbO(C₂H₃O₂)(OH)₃(H₂O)]⁻. DFT relaxed both results with the real element, and the second was taken if it was clearly lower or a new form.", "energies": "Final energies are single points by PySCF, in the def2-TZVPD basis with density fitting, in SMD's continuum of water at 25 °C, with SMD18's radii for Br and I and at least 2 Å for each metal. Elements past Kr have def2's scalar-relativistic core potentials, and there is no other relativity, no spin–orbit coupling and no counterpoise correction. The second continuum is C-PCM, with 1.2 times the van der Waals radii (1.32 Å for H, and at least 2.4 Å for metals) and no surface tensions. The values in a vacuum are on the same structures. There most ions with two or more negative charges don't bind their last electrons, which only the basis holds in. CCSD(T) is a composite estimate of its basis limit in a vacuum, with ωB97M-V's solvation energy added: Hartree–Fock in quadruple zeta, MP2's correlation extrapolated from triple and quadruple zeta (both by PySCF), and Psi4's DLPNO-CCSD(T) less its local MP2 in triple zeta, with its normal cut-offs, but for a tight one on pairs and looser ones on triples. The bases are jun-cc-pV(n+d)Z for H, B to F and Al to Cl, cc-pwCVnZ for the d block, and aug-cc-pwCVnZ less its highest diffuse shell for the heavier p block, with core potentials from Cu on. The d block's outer cores and the heavier p block's d shells are correlated, and other cores are frozen. On 14 small reactions of ours, the local approximation was 0.014 eV (0.6% of their mean size) from canonical CCSD(T) on average, and at most 0.04 eV (3%), and bound every complex a little too weakly. The local approximation can err more for a metal's oxo ions than for other species. On seven such reactions it was within 0.04 eV of canonical CCSD(T) for four, and off by 1.0, 2.2 and 2.3 powers of ten for the rest, the last being for HMnO₄'s pKa with no outer waters, which it puts at −2.0 against the canonical −4.3 (about 50% off).", "water": "With outer waters, a water molecule's chemical potential is the step from (H₂O)₁₂ to (H₂O)₁₃, by the means of about 16 searches of each. Without them, it's that of one molecule in the continuum, at 55.34 mol/L.", "properties": "Charges, spins and Wiberg's bond orders are of ωB97M-V's orbitals in SMD, in intrinsic atomic orbitals that are built on the free atoms' Hartree–Fock orbitals. The frontier levels are that calculation's too, where the lowest empty one is often a diffuse state, and the dipole is about the centre of mass.", "tests": "Of 464 species that were searched again with twice the starts, 13 came out over 14 kJ/mol lower with outer waters, which is 2.5 powers of ten in a constant, and 13 as much higher. The largest fall was 25 kJ/mol. Of 925 searches of outer waters on ions that had several, 1 ended over 25 kJ/mol above their middle one, or the lower of two. Such a stray is left out, but wouldn't be noticed in a complex with a ligand, which nearly always has only one. In 189 reactions with no outer waters, ωB97M-V/def2-QZVPPD was 2.9 kJ/mol from the main method on average (4.2% of their free energies' mean size). In 189 reactions with no outer waters, ωB97M-V by Psi4 was 0.9 kJ/mol from the main method on average (1.3% of their free energies' mean size).", "runs": "The runs below include those on rival forms, whose warnings needn't apply to the forms that are used."}, "results": [{"model": "with 12 outer waters", "equation": "[NbO(OH)₄(H₂O)]⁻ + C₂H₄O₂ ⇌ [NbO(C₂H₃O₂)(OH)₃(H₂O)]⁻ + H₂O", "known_error": "We found too few measured constants of this sort to check it. As a rough guide, this is the check of our binding constants. Against 553 binding constants that were measured, or follow from measured constants, ωB97M-V's values with 12 outer waters were 2.5 powers of ten off on average (50% of their mean size), with a mean error of +1.8.", "scatter": "Independent searches of one solute's outer waters scatter by about 6 kJ/mol, which here is a standard deviation of about 1.4 in the value.", "log₁₀ K of exchange": {"ωB97M-V": 4.5, "PBE0-D3(BJ)": 4.6, "r²SCAN-D4": 3.8, "CCSD(T)": 4.8}, "agreement": "The 4 methods agree in sign, and span 1.0, or 22% of ωB97M-V's value. They share the structures and the model of the water, whose errors aren't in that spread."}, {"model": "with no outer waters", "equation": "[NbO(OH)₄(H₂O)]⁻ + C₂H₄O₂ ⇌ [NbO(C₂H₃O₂)(OH)₃(H₂O)]⁻ + H₂O", "known_error": "We found too few measured constants of this sort to check it. As a rough guide, this is the check of our binding constants. Against 553 binding constants that were measured, or follow from measured constants, ωB97M-V's values with no outer waters were 9.3 powers of ten off on average (185% of their mean size), with a mean error of +9.3.", "log₁₀ K of exchange": {"ωB97M-V": 5.1, "PBE0-D3(BJ)": 5.8, "r²SCAN-D4": 5.9, "LC-ωPBE-D3(BJ)": 5.4, "CCSD(T)": 5.4}, "agreement": "The 5 methods agree in sign, and span 0.8, or 16% of ωB97M-V's value. They share the structures and the model of the water, whose errors aren't in that spread.", "in_another_continuum": {"ωB97M-V in C-PCM": 5.8}}], "free_energy's_parts_kJ_per_mol": {"ωB97M-V energy in a vacuum": -97.3, "ωB97M-V SMD solvation": 45.1, "B3LYP-D4 nuclear motion, with spin and symmetry": 23.1, "total with no outer waters": -29.0, "ωB97M-V change to the model with outer waters": 3.5, "total with 12 outer waters": -25.5}, "species": [{"species": "[NbO(OH)₄(H₂O)]⁻", "spin": "singlet", "coordination_number": 6, "shape": "distorted octahedral", "opposite_each_other": ["H₂O and O", "OH and OH", "OH and OH"], "bonds_to_the_centre": [{"donor": "O", "B3LYP-D4_lengths_Å": [1.757], "ωB97M-V_bond_orders": [1.69]}, {"donor": "OH", "B3LYP-D4_lengths_Å": [1.982, 1.998, 2.034, 2.035], "ωB97M-V_bond_orders": [0.77, 0.72, 0.63, 0.62]}, {"donor": "H₂O", "B3LYP-D4_lengths_Å": [2.583], "ωB97M-V_bond_orders": [0.13]}], "ωB97M-V_charges_e": {"Nb": 1.81, "OH, on average": -0.53, "O": -0.79, "H₂O": 0.08}, "most_positive_proton": {"on": "O", "ωB97M-V_charge_e": 0.42, "B3LYP-D4_bond_length_Å": 0.97}, "ωB97M-V_levels_eV": {"highest filled": -10.096, "lowest empty": 0.737}, "ωB97M-V_dipole_D": 12.19, "ωB97M-V_SMD_solvation_energy_kJ_per_mol": -361.4, "CCSD_T1_diagnostic": 0.0208, "B3LYP-D4_zero_point_energy_kJ_per_mol": 200.4, "symmetry_number": 4, "searched": {"relaxations by the learned potential": 528, "constitutions ranked by DFT": 22, "forms that DFT began to relax": 15}, "other_forms": [{"form": "[NbO(OH)₄]⁻", "spin": "singlet", "shape": "square pyramidal", "donors": {"OH": 4, "O": 1}, "free_energy_above_it_with_no_outer_waters_kJ_per_mol": {"ωB97M-V": -2.8, "PBE0-D3(BJ)": -9.1, "r²SCAN-D4": -3.4, "LC-ωPBE-D3(BJ)": -6.7}}, {"form": "[NbO₂(OH)₂]⁻", "spin": "singlet", "shape": "tetrahedral", "donors": {"OH": 2, "O": 2}, "free_energy_above_it_with_no_outer_waters_kJ_per_mol": {"ωB97M-V": 4.4, "PBE0-D3(BJ)": -7.9, "r²SCAN-D4": 5.9, "LC-ωPBE-D3(BJ)": -1.4}}], "forms_compared_with_outer_waters": {"about": "Each is from its own search, and as DFT left it. Their free energies are by ωB97M-V and the learned potential's vibrations, and are unsure by about 10 kJ/mol. ", "forms": [{"form": "[NbO(OH)₄(H₂O)]⁻", "spin": "singlet", "shape": "octahedral", "donors": {"OH": 4, "O": 1, "H₂O": 1}, "free_energy_kJ_per_mol": 0}, {"form": "[NbO(OH)₄]⁻", "spin": "singlet", "shape": "square pyramidal", "donors": {"OH": 4, "O": 1}, "free_energy_kJ_per_mol": 17}]}, "its_clusters_with_outer_waters": [{"hydrogen_bonds_given_to_the_outer_waters": 5, "hydrogen_bonds_taken_from_them": 8, "ωB97M-V_charge_on_them_e": -0.3, "B3LYP-D4_bonds_to_the_centre_Å": {"O": [1.755], "OH": [1.977, 2.021, 2.044, 2.047], "H₂O": [2.464]}, "ωB97M-V_chemical_potential_less_that_with_no_outer_waters_kJ_per_mol": -13.6}, {"hydrogen_bonds_given_to_the_outer_waters": 6, "hydrogen_bonds_taken_from_them": 8, "ωB97M-V_charge_on_them_e": -0.29, "B3LYP-D4_bonds_to_the_centre_Å": {"O": [1.791], "OH": [1.939, 2.004, 2.015, 2.067], "H₂O": [2.42]}, "ωB97M-V_chemical_potential_less_that_with_no_outer_waters_kJ_per_mol": -12.9}]}, {"species": "C₂H₄O₂", "spin": "singlet", "the_ligands'_movable_protons_are_on": {"carboxyl O": 1}, "most_positive_proton": {"on": "O", "ωB97M-V_charge_e": 0.427, "B3LYP-D4_bond_length_Å": 0.976}, "ωB97M-V_most_negative_donor's_charge_e": -0.61, "ωB97M-V_levels_eV": {"highest filled": -10.77, "lowest empty": 0.988}, "ωB97M-V_dipole_D": 2.73, "ωB97M-V_SMD_solvation_energy_kJ_per_mol": -27.4, "CCSD_T1_diagnostic": 0.0145, "B3LYP-D4_zero_point_energy_kJ_per_mol": 159.4, "symmetry_number": 1, "searched": {"relaxations by the learned potential": 132, "constitutions ranked by DFT": 1, "forms that DFT began to relax": 3}, "its_clusters_with_outer_waters": [{"hydrogen_bonds_given_to_the_outer_waters": 1, "hydrogen_bonds_taken_from_them": 2, "ωB97M-V_charge_on_them_e": 0.03, "ωB97M-V_chemical_potential_less_that_with_no_outer_waters_kJ_per_mol": 9.3}, {"hydrogen_bonds_given_to_the_outer_waters": 1, "hydrogen_bonds_taken_from_them": 3, "ωB97M-V_charge_on_them_e": -0.03, "ωB97M-V_chemical_potential_less_that_with_no_outer_waters_kJ_per_mol": 13.1}, {"hydrogen_bonds_given_to_the_outer_waters": 1, "hydrogen_bonds_taken_from_them": 2, "ωB97M-V_charge_on_them_e": 0.03, "ωB97M-V_chemical_potential_less_that_with_no_outer_waters_kJ_per_mol": 9.5}]}, {"species": "[NbO(C₂H₃O₂)(OH)₃(H₂O)]⁻", "spin": "singlet", "coordination_number": 6, "shape": "distorted octahedral", "opposite_each_other": ["H₂O and O", "OH and OH", "OH and carboxyl O of C₂H₃O₂"], "bonds_to_the_centre": [{"donor": "carboxyl O of C₂H₃O₂", "B3LYP-D4_lengths_Å": [2.164], "ωB97M-V_bond_orders": [0.39]}, {"donor": "O", "B3LYP-D4_lengths_Å": [1.748], "ωB97M-V_bond_orders": [1.76]}, {"donor": "OH", "B3LYP-D4_lengths_Å": [1.973, 1.986, 1.989], "ωB97M-V_bond_orders": [0.77, 0.75, 0.74]}, {"donor": "H₂O", "B3LYP-D4_lengths_Å": [2.469], "ωB97M-V_bond_orders": [0.17]}], "ωB97M-V_charges_e": {"Nb": 1.79, "C₂H₃O₂": -0.62, "O": -0.74, "OH, on average": -0.48, "H₂O": 0.01}, "most_positive_proton": {"on": "O", "ωB97M-V_charge_e": 0.413, "B3LYP-D4_bond_length_Å": 0.969}, "ωB97M-V_levels_eV": {"highest filled": -10.284, "lowest empty": 0.809}, "ωB97M-V_dipole_D": 9.89, "ωB97M-V_SMD_solvation_energy_kJ_per_mol": -312.9, "CCSD_T1_diagnostic": 0.0202, "B3LYP-D4_zero_point_energy_kJ_per_mol": 305.2, "symmetry_number": 1, "searched": {"relaxations by the learned potential": 352, "constitutions ranked by DFT": 35, "forms that DFT began to relax": 18}, "other_forms": [{"form": "[NbO(C₂H₃O₂)(OH)₃]⁻", "spin": "singlet", "shape": "octahedral", "donors": {"carboxyl O of C₂H₃O₂": 2, "OH": 3, "O": 1}, "free_energy_above_it_with_no_outer_waters_kJ_per_mol": {"ωB97M-V": -5.5, "PBE0-D3(BJ)": -2.7, "r²SCAN-D4": -1.0, "LC-ωPBE-D3(BJ)": -6.3}}], "B3LYP-D4_harmonic_wavenumbers_cm⁻¹": "29 43 68 91 131 145 153 169 202 212 217 239 245 250 273 287 304 313 434 499 520 526 533 570 616 637 641 655 699 899 911 983 1027 1045 1340 1406 1423 1438 1567 1607 3044 3121 3125 3164 3800 3806 3813 3814", "B3LYP-D4_atoms_Å": "Nb 0.000 0.000 0.000; O -0.727 -0.097 3.554; C 0.136 0.721 3.160; C 0.806 1.660 4.135; O 0.503 0.829 1.935; H 0.495 1.454 5.167; H 0.542 2.696 3.871; H 1.899 1.568 4.046; O 1.010 1.035 -0.982; O 1.330 -1.377 0.539; O -0.783 -1.097 -1.441; O -1.598 1.160 0.212; O -1.457 -1.419 1.400; H 1.161 -1.947 1.303; H -1.439 -1.769 -1.202; H -2.264 0.961 0.886; H -1.182 -2.348 1.440; H -1.268 -1.038 2.307", "forms_compared_with_outer_waters": {"about": "Each is from its own search, and as DFT left it. Their free energies are by ωB97M-V and the learned potential's vibrations, and are unsure by about 10 kJ/mol. ", "forms": [{"form": "[NbO(C₂H₃O₂)(OH)₃(H₂O)]⁻", "spin": "singlet", "shape": "octahedral", "donors": {"carboxyl O of C₂H₃O₂": 1, "O": 1, "OH": 3, "H₂O": 1}, "free_energy_kJ_per_mol": 0}, {"form": "[NbO(C₂H₃O₂)(OH)₃]⁻", "spin": "singlet", "shape": "square pyramidal", "donors": {"carboxyl O of C₂H₃O₂": 1, "OH": 3, "O": 1}, "free_energy_kJ_per_mol": 5}]}, "its_clusters_with_outer_waters": [{"hydrogen_bonds_given_to_the_outer_waters": 4, "hydrogen_bonds_taken_from_them": 7, "ωB97M-V_charge_on_them_e": -0.26, "B3LYP-D4_bonds_to_the_centre_Å": {"carboxyl O of C₂H₃O₂": [2.105], "O": [1.755], "OH": [1.979, 1.985, 2.002], "H₂O": [2.465]}, "ωB97M-V_chemical_potential_less_that_with_no_outer_waters_kJ_per_mol": -8.2}], "the_first_cluster's_B3LYP-D4_atoms_Å": "Nb 0.000 0.000 0.000; O -1.586 0.463 3.244; C -0.431 0.896 3.063; C 0.330 1.584 4.167; O 0.196 0.794 1.939; H -0.264 1.641 5.087; H 0.609 2.597 3.837; H 1.265 1.034 4.357; O 1.594 0.477 -0.560; O 0.401 -1.767 0.796; O -0.771 -0.896 -1.595; O -0.978 1.680 -0.482; O -2.238 -0.540 0.883; H -0.322 -2.408 0.954; H -1.081 -1.831 -1.576; H -1.959 1.690 -0.492; H -2.335 -1.519 0.906; H -2.157 -0.237 1.829; O -1.691 -3.497 -1.963; H -2.438 -3.206 -2.541; H -0.936 -3.677 -2.574; O -1.967 -3.274 0.730; H -1.910 -3.491 -0.232; H -2.389 -4.030 1.163; O -1.007 1.256 -4.789; H -0.424 0.477 -4.647; H -0.689 1.902 -4.113; O 2.040 -1.789 2.990; H 1.462 -1.797 2.188; H 2.474 -2.655 2.987; O -2.845 0.076 -3.036; H -2.375 0.560 -3.755; H -2.094 -0.243 -2.470; O -0.139 2.936 -2.752; H -0.425 2.473 -1.924; H 0.829 2.930 -2.715; O -3.784 1.209 -0.644; H -3.604 0.892 -1.556; H -3.439 0.488 -0.073; O -3.670 -2.471 -3.584; H -4.573 -2.574 -3.248; H -3.451 -1.513 -3.450; O 0.474 -3.690 -3.673; H 0.582 -2.728 -3.873; H 0.283 -4.106 -4.528; O 2.876 0.281 -2.966; H 2.463 0.410 -2.076; H 3.006 1.176 -3.314; O 0.574 -0.940 -3.944; H 0.083 -0.885 -3.084; H 1.447 -0.536 -3.728; O -0.182 3.944 0.870; H -0.268 4.659 0.224; H -0.465 3.134 0.381"}], "run_times": ["a search by a learned potential (OrbMol-v2, with a cheap continuum), with single points by B3LYP-D4 in C-PCM water in PySCF, 3 runs (3 to 13 atoms): 18 to 125 s each on 8 vCPUs (AMD EPYC).", "relaxation of the likeliest forms by B3LYP-D4 in C-PCM water, in PySCF, 4 runs (13 to 18 atoms): 279 to 468 s each on 8 vCPUs (AMD EPYC, Intel Xeon).", "a search by a learned potential (OrbMol-v2, with a cheap continuum), with single points and forces by B3LYP-D4 in C-PCM water in PySCF, 2 runs (16 to 21 atoms): 188 to 490 s each on 8 vCPUs (Intel Xeon).", "a search by a learned potential (OrbMol-v2, with a cheap continuum and a closed-shell stand-in for the centre), with single points by B3LYP-D4 in C-PCM water in PySCF (13 atoms): 72 s on 8 vCPUs (Intel Xeon).", "a search by a learned potential (OrbMol-v2, with a cheap continuum and a closed-shell stand-in for the centre), with single points and forces by B3LYP-D4 in C-PCM water in PySCF, 2 runs (16 to 21 atoms): 119 to 349 s each on 8 vCPUs (AMD EPYC, Intel Xeon).", "relaxation of the likeliest forms by B3LYP-D4 in C-PCM water, in PySCF, 3 runs (3 to 8 atoms): 17 to 87 s each on 4 vCPUs (AMD EPYC).", "vibrations by B3LYP-D4 in C-PCM water, in PySCF, 4 runs (3 to 10 atoms): 5 to 218 s each on 4 vCPUs (AMD EPYC).", "def2-TZVPD single points in PySCF, in four functionals in SMD water, and in ωB97M-V also in C-PCM and a vacuum, 13 runs (3 to 18 atoms): 11 to 786 s each on 4 vCPUs (AMD EPYC, Intel Xeon).", "vibrations by B3LYP-D4 in C-PCM water, in PySCF, 3 runs (13 to 18 atoms): 199 to 238 s each on 16 vCPUs (AMD EPYC).", "a search for forms with more bound waters by a learned potential (OrbMol-v2, with a cheap continuum), with single points by B3LYP-D4 in C-PCM water in PySCF, 2 runs (16 to 21 atoms): 55 to 61 s each on 8 vCPUs (AMD EPYC, Intel Xeon).", "a search of outer waters by a learned potential (OrbMol-v2, with a cheap continuum), 9 runs (44 to 54 atoms): 449 to 1,317 s each on 32 vCPUs (AMD EPYC, Intel Xeon).", "relaxation with outer waters by B3LYP-D4 in C-PCM water, in PySCF, 15 runs (44 to 54 atoms): 288 to 1,529 s each on 16 vCPUs (AMD EPYC, Intel Xeon).", "a search of outer waters by a learned potential (OrbMol-v2, with a cheap continuum), with a closed-shell stand-in for the centre, 6 runs (46 to 54 atoms): 646 to 1,507 s each on 32 vCPUs (AMD EPYC, Intel Xeon).", "def2-TZVPD single points in PySCF, in three functionals in SMD water, 5 runs (46 to 51 atoms): 780 to 1,346 s each on 16 vCPUs (AMD EPYC).", "vibrations with outer waters by B3LYP-D4 in C-PCM water, in PySCF, 9 runs (44 to 54 atoms): 1,165 to 2,648 s each on 32 vCPUs (AMD EPYC, Intel Xeon).", "def2-TZVPD single points in PySCF, in three functionals in SMD water, 3 runs (44 atoms): 1,020 to 1,484 s each on 8 vCPUs (AMD EPYC, Intel Xeon).", "def2-TZVPD single points in PySCF, in three functionals in SMD water (54 atoms): 880 s on 32 vCPUs (AMD EPYC)."]}